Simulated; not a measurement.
{"material": "amorphous SiO₂/largely crystalline HfO₂ with an oxide layer of 75% Ra and 25% Y", "family": "dipole layers between amorphous silica and largely crystalline hafnia", "design": {"dopant": "Ra", "codopant": "Y", "share": 25}, "added_cations_1e14_per_cm2": {"Ra": 5.44, "Y": 1.81}, "method": "Learned potentials made this structure. NEP89 quenched the two films, and PET-MAD relaxed them, and then, with every mass set to 25 u, melted the middle of the stack at 5000 K, held it at 3200 K for 4.5 ps, cooled it to 1400 K in 9 ps and then to 100 K, and relaxed it. r²SCAN at 500 eV (PAW, Γ point, dipole correction) then relaxed it for up to 12 steps, towards 0.12 eV/Å. Atoms tagged 0 stayed where the potentials put them, and those tagged 2 moved as one body. The undoped stacks' and crystalline oxides' values were calculated beforehand in the DFT code, with the same PAW files. A threshold shift is the vacuum step of a blank, which is the same stack with a layer of HfO₂, less this stack's.", "check_against_measurements": "This method missed its check: for six elements, differences between mean shifts were 0.32 V off, where 0.25 was allowed and predicting no change gives 0.44. That supports a large change's direction, and not its size. The other quantities are unchecked. No measured shift was compared for Ra. Measured with Y alone, in other stacks: −0.14 V for 0.1 nm of its oxide, and −0.22 V for 0.7 nm (Zheng et al., IEEE Transactions on Electron Devices, 2022).", "limits": "There is no silicon channel, gate metal or fixed charge, and the layer was put at the interface by hand. The potentials have no explicit long-range electrostatics. PET-MAD's energies favour large dipoles more than r²SCAN's do, so it probably exaggerates differences between layers. The slab's free faces can set its gap. The melt's height is fixed by an assumed volume for each oxide, which the added thickness mostly repeats.", "note": "This is one small glass. Its step scatters from glass to glass by 0.6 to 1.2 V, depending on the layer, so only the mean of many is a prediction. A state's shares are as the DFT code divides it among the atoms, and another division would give other shares.", "zero_of_the_shifts": "The blank only adds HfO₂ to HfO₂, which should shift nothing, yet its vacuum step lies 0.26 ± 0.05 V from that of the stack with no layer, for an unknown cause. So the zero of these shifts is unsure by about that much, and those from the blank were mostly more negative than the measured ones.", "threshold_shift_of_all_cells_V": {"mean": -0.952, "standard_error": 0.089, "cells": 128, "mean_from_the_stack_with_no_layer": -0.687}, "r2SCAN": {"vacuum_step_hafnia_less_silica_eV": -0.275, "slab_gap_eV": 3.815, "highest_filled_state_shares": {"O": 0.94, "Si": 0.0, "Hf": 0.01, "Ra": 0.04, "Y": 0.0}, "lowest_empty_state_shares": {"O": 0.65, "Si": 0.16, "Hf": 0.02, "Ra": 0.11, "Y": 0.07}, "threshold_shift_V": -1.728, "largest_force_left_eV_per_angstrom": 0.715, "dopants": {"Ra": {"effective_coordination_number": 5.87, "oxygen_bond_angstrom": 2.797, "share_of_its_oxygens_on_Si": 0.5, "share_of_its_oxygens_on_Hf": 0.54}, "Y": {"effective_coordination_number": 4.7, "oxygen_bond_angstrom": 2.234, "share_of_its_oxygens_on_Si": 0.64, "share_of_its_oxygens_on_Hf": 0.36}}, "Si_O_Si_bridges": 43, "oxygens_on_one_Si": 10, "O_O_bonds": 0}, "structure_from_the_learned_potentials": {"cell_angstrom": [10.5, 10.5, 31.0], "elements": "O O Si O Si Si Si O O O O Si O O O O O O O Si O Si O Si O Si Si O O Si O Si O O O O O Si O O Si O Si Si O O Si O O O O Si Si O O O Si O Si O O O O O O O O Si O Si Si O Hf O O Hf O Hf O O Hf O Hf O O O O O Hf Hf O O Hf O O O O Hf O O Hf O O O O O O O Hf Hf O O O O Hf O Hf O Hf Hf O O Hf Hf Hf O O Hf O O Hf O Hf O O O O Hf O Hf O O O O O Ra Ra O O Ra O Ra Y O O Ra O O O Ra Y", "tags": "01110001101101101001010101101101101111000100010111111011000110001001110122111111122221211221121121211211112212212122222112221121222221112211212111111111111111111", "positions_angstrom": [[1.367, 3.552, 9.461], [1.315, 4.659, 11.83], [6.829, 4.906, 10.003], [5.445, 6.212, 15.591], [2.68, 0.043, 7.666], [1.785, 3.06, 7.964], [7.221, 2.867, 6.349], [3.418, 8.955, 13.545], [5.675, 1.905, 11.534], [1.906, 1.447, 7.897], [9.067, 9.097, 11.463], [2.847, 8.098, 12.33], [5.672, 4.278, 9.052], [9.482, 1.053, 14.807], [3.373, 6.588, 12.108], [3.459, 10.0, 9.012], [2.29, 2.175, 11.71], [0.466, 3.497, 7.039], [2.461, 7.602, 8.991], [1.072, 1.524, 12.622], [6.526, 1.433, 5.948], [0.558, 4.257, 13.207], [8.234, 2.994, 7.702], [7.757, 10.036, 10.955], [9.153, 5.465, 6.972], [4.447, 5.398, 11.779], [8.837, 5.159, 14.549], [6.089, 9.77, 7.182], [7.322, 5.403, 13.978], [5.6, 1.982, 15.495], [8.081, 5.749, 9.29], [0.192, 9.32, 11.314], [8.164, 1.105, 11.023], [5.876, 3.805, 6.562], [7.218, 1.659, 15.696], [9.711, 5.158, 13.194], [5.844, 5.801, 11.028], [2.161, 3.656, 10.904], [10.291, 7.312, 8.285], [7.688, 7.738, 7.76], [4.943, 3.433, 7.873], [10.018, 6.62, 19.875], [8.811, 6.591, 8.092], [9.366, 3.856, 6.819], [3.839, 0.305, 6.518], [3.726, 8.836, 11.121], [5.399, 0.698, 6.914], [3.659, 4.28, 10.892], [0.431, 0.324, 11.793], [7.647, 2.388, 13.201], [1.369, 4.296, 14.563], [8.349, 2.178, 14.611], [7.219, 2.309, 11.603], [5.242, 8.067, 8.972], [7.525, 3.735, 10.894], [1.528, 0.876, 14.047], [3.756, 8.474, 9.543], [8.5, 3.417, 5.43], [6.584, 8.789, 8.349], [6.597, 9.683, 12.034], [0.023, 2.713, 12.89], [1.533, 9.385, 7.369], [3.312, 3.668, 7.662], [7.314, 9.8, 9.398], [5.703, 3.634, 15.291], [0.505, 9.265, 9.762], [5.182, 1.82, 8.105], [0.419, 0.311, 15.202], [8.844, 3.621, 15.202], [5.841, 5.082, 14.518], [1.046, 8.33, 8.548], [1.228, 8.288, 12.078], [8.393, 9.682, 24.036], [4.895, 0.617, 25.563], [10.118, 9.394, 19.895], [1.315, 0.269, 20.292], [2.691, 9.326, 19.76], [4.963, 5.3, 20.168], [1.322, 9.448, 21.934], [6.686, 6.666, 19.605], [10.132, 2.752, 21.516], [10.14, 5.55, 23.754], [1.388, 4.431, 24.04], [3.143, 0.294, 23.751], [3.141, 5.541, 23.745], [2.644, 1.659, 19.651], [10.143, 0.299, 23.743], [5.198, 5.052, 18.105], [1.241, 5.362, 20.111], [6.643, 7.017, 25.136], [1.391, 0.616, 25.564], [10.123, 4.083, 19.972], [6.133, 6.99, 17.523], [1.388, 3.058, 25.514], [4.89, 4.193, 21.91], [1.367, 1.613, 21.813], [4.888, 3.059, 25.518], [8.376, 5.365, 20.157], [3.14, 3.015, 23.558], [1.577, 6.976, 21.278], [6.628, 2.657, 21.505], [8.39, 5.87, 25.57], [9.302, 6.266, 15.55], [1.353, 4.146, 21.86], [4.673, 7.008, 21.118], [4.884, 1.741, 21.254], [10.141, 8.272, 23.557], [6.642, 8.271, 23.553], [6.625, 8.114, 21.327], [10.142, 7.02, 25.142], [4.892, 5.868, 25.559], [4.918, 9.38, 21.868], [10.143, 3.023, 23.556], [7.196, 1.651, 19.425], [3.143, 7.014, 25.133], [3.142, 8.267, 23.549], [10.143, 1.766, 25.138], [6.644, 0.298, 23.746], [6.643, 1.764, 25.141], [3.1, 2.791, 21.362], [8.44, 9.411, 21.909], [8.393, 0.616, 25.564], [1.392, 9.681, 24.035], [3.142, 1.764, 25.142], [10.092, 8.02, 21.437], [7.016, 9.35, 19.811], [8.391, 8.311, 25.51], [3.14, 8.332, 21.447], [4.891, 8.309, 25.507], [8.394, 3.058, 25.512], [4.891, 4.426, 24.039], [6.643, 5.546, 23.748], [8.392, 4.433, 24.042], [8.378, 1.566, 21.761], [7.536, 8.14, 16.835], [8.289, 6.908, 21.608], [1.394, 8.31, 25.508], [4.893, 9.68, 24.035], [10.142, 1.425, 19.806], [8.464, 0.207, 20.261], [1.394, 5.869, 25.565], [3.134, 4.431, 19.98], [6.637, 3.019, 23.561], [6.609, 4.087, 20.08], [8.243, 4.763, 18.134], [10.101, 7.752, 17.477], [4.873, 0.152, 19.112], [4.627, 8.131, 17.65], [1.297, 5.424, 18.101], [8.143, 8.546, 14.326], [4.822, 4.887, 13.279], [3.38, 9.724, 15.985], [6.652, 3.358, 17.994], [1.048, 0.733, 16.609], [4.969, 1.868, 16.96], [3.082, 4.868, 16.395], [0.135, 9.243, 15.084], [4.924, 1.032, 14.399], [8.417, 4.141, 21.874], [10.475, 3.129, 17.508], [4.724, 0.233, 12.344]]}, "structure_after_r2SCAN": {"cell_angstrom": [10.5, 10.5, 31.0], "elements": "O O Si O Si Si Si O O O O Si O O O O O O O Si O Si O Si O Si Si O O Si O Si O O O O O Si O O Si O Si Si O O Si O O O O Si Si O O O Si O Si O O O O O O O O Si O Si Si O Hf O O Hf O Hf O O Hf O Hf O O O O O Hf Hf O O Hf O O O O Hf O O Hf O O O O O O O Hf Hf O O O O Hf O Hf O Hf Hf O O Hf Hf Hf O O Hf O O Hf O Hf O O O O Hf O Hf O O O O O Ra Ra O O Ra O Ra Y O O Ra O O O Ra Y", "tags": "01110001101101101001010101101101101111000100010111111011000110001001110122111111122221211221121121211211112212212122222112221121222221112211212111111111111111111", "positions_angstrom": [[1.367, 3.552, 9.461], [1.032, 4.751, 11.75], [6.804, 4.929, 10.021], [4.856, 6.15, 15.628], [2.68, 0.043, 7.666], [1.785, 3.06, 7.964], [7.221, 2.867, 6.349], [3.356, 9.039, 13.514], [5.602, 1.862, 11.317], [1.906, 1.447, 7.897], [9.046, 9.125, 11.472], [2.822, 8.122, 12.338], [5.672, 4.278, 9.052], [9.094, 0.95, 14.516], [3.373, 6.611, 12.216], [3.459, 10.0, 9.012], [2.122, 2.309, 11.807], [0.466, 3.497, 7.039], [2.461, 7.602, 8.991], [0.866, 1.614, 12.64], [6.526, 1.433, 5.948], [0.253, 4.324, 13.132], [8.234, 2.994, 7.702], [7.728, 10.053, 10.98], [9.153, 5.465, 6.972], [4.396, 5.388, 11.835], [8.614, 5.107, 14.707], [6.089, 9.77, 7.182], [7.044, 5.447, 14.359], [5.323, 1.955, 15.502], [8.081, 5.749, 9.29], [0.173, 9.344, 11.319], [8.132, 1.123, 11.075], [5.876, 3.805, 6.562], [6.913, 1.559, 15.608], [9.36, 5.173, 13.253], [5.788, 5.795, 11.037], [2.015, 3.748, 10.962], [10.291, 7.312, 8.285], [7.688, 7.738, 7.76], [4.943, 3.433, 7.873], [8.594, 7.049, 19.97], [8.811, 6.591, 8.092], [9.366, 3.856, 6.819], [3.839, 0.305, 6.518], [3.709, 8.808, 11.109], [5.399, 0.698, 6.914], [3.517, 4.366, 10.928], [0.466, 0.349, 11.745], [7.335, 2.518, 13.174], [1.129, 4.384, 14.437], [8.031, 2.139, 14.567], [7.114, 2.323, 11.556], [5.242, 8.067, 8.972], [7.498, 3.733, 10.85], [1.174, 0.982, 14.107], [3.756, 8.474, 9.543], [8.5, 3.417, 5.43], [6.584, 8.789, 8.349], [6.545, 9.699, 12.03], [-0.24, 2.771, 12.767], [1.533, 9.385, 7.369], [3.312, 3.668, 7.662], [7.314, 9.8, 9.398], [5.413, 3.621, 15.498], [0.505, 9.265, 9.762], [5.182, 1.82, 8.105], [-0.022, 0.391, 15.173], [8.636, 3.518, 15.235], [5.505, 5.046, 14.693], [1.046, 8.33, 8.548], [1.202, 8.289, 12.064], [6.926, 10.07, 24.134], [3.428, 1.006, 25.661], [8.668, 9.8, 20.001], [-0.158, 0.659, 20.433], [1.218, 9.71, 19.87], [3.517, 5.652, 20.154], [-0.14, 9.852, 22.048], [5.258, 7.048, 19.712], [8.666, 3.194, 21.579], [8.673, 5.938, 23.853], [-0.079, 4.819, 24.138], [1.676, 0.682, 23.85], [1.674, 5.93, 23.843], [1.126, 2.093, 19.744], [8.676, 0.688, 23.842], [3.722, 5.221, 18.15], [-0.186, 5.801, 20.243], [5.176, 7.406, 25.235], [-0.076, 1.004, 25.662], [8.7, 4.5, 19.967], [5.351, 7.088, 17.498], [-0.079, 3.447, 25.612], [3.493, 4.616, 21.991], [-0.107, 2.013, 21.936], [3.42, 3.448, 25.616], [6.95, 5.811, 20.222], [1.673, 3.404, 23.656], [0.094, 7.383, 21.449], [5.165, 3.071, 21.582], [6.923, 6.258, 25.668], [9.206, 6.168, 15.704], [-0.143, 4.545, 21.984], [3.157, 7.408, 21.048], [3.398, 2.152, 21.395], [8.674, 8.661, 23.655], [5.174, 8.659, 23.652], [5.132, 8.5, 21.384], [8.675, 7.408, 25.24], [3.425, 6.257, 25.657], [3.451, 9.742, 21.97], [8.676, 3.412, 23.654], [5.688, 2.059, 19.658], [1.676, 7.403, 25.231], [1.675, 8.656, 23.647], [8.676, 2.155, 25.236], [5.176, 0.687, 23.844], [5.176, 2.153, 25.24], [1.636, 3.19, 21.489], [6.976, 9.812, 22.012], [6.926, 1.005, 25.662], [-0.075, 10.07, 24.134], [1.675, 2.153, 25.24], [8.624, 8.426, 21.531], [5.544, 9.76, 19.93], [6.924, 8.7, 25.608], [1.681, 8.699, 21.545], [3.424, 8.698, 25.605], [6.927, 3.446, 25.61], [3.424, 4.815, 24.137], [5.176, 5.934, 23.846], [6.925, 4.822, 24.14], [6.94, 1.977, 21.901], [6.762, 8.187, 16.764], [6.829, 7.315, 21.688], [-0.073, 8.698, 25.606], [3.426, 10.069, 24.134], [8.686, 1.826, 19.9], [6.996, 0.621, 20.397], [-0.073, 6.257, 25.664], [1.674, 4.775, 20.165], [5.17, 3.408, 23.659], [5.214, 4.494, 20.156], [6.621, 5.446, 18.115], [9.299, 8.197, 17.655], [3.4, 0.597, 19.263], [3.745, 8.185, 17.319], [0.243, 6.079, 18.348], [7.83, 8.381, 14.319], [4.782, 4.77, 13.267], [2.975, 10.084, 15.849], [5.296, 3.717, 18.069], [0.302, 0.993, 16.597], [4.552, 1.714, 16.885], [1.944, 6.184, 16.229], [-0.094, 9.298, 15.148], [4.675, 1.158, 14.264], [7.0, 4.566, 21.95], [9.979, 3.326, 17.741], [4.645, 0.275, 12.3]]}, "run_times": ["melt and quench of 2 cells with the learned potential PET-MAD, 64 runs (161 atoms): 4,298 to 8,013 s each on 4 vCPUs (AMD EPYC).", "r²SCAN relaxation, 128 runs (161 atoms): 317 to 2,439 s each on 16 vCPUs (AMD EPYC, Intel Xeon).", "HSE06 single point, 4 runs (161 atoms): 705 to 939 s each on 16 vCPUs (AMD EPYC, Intel Xeon)."]}